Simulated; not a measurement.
{"formula": "Al2GeO5", "space_group": "P-1", "property": "point defect", "of": {"defect": "interstitial H"}, "method": {"name": "r²SCAN supercell at one k-point, searched from several starting structures in PBEsol, corrected for its size, and set against HSE06's band edges", "program": "VASP 6.6.1, with our DFT code for the band edges and the permittivity, and pydefect 0.10.1 for the correction", "known_error": "Hydrogen's levels were 0.07 eV from measured ones on average in eight semiconductors, though in wide gaps it came out deep where a shallow state is also seen; formation energies were 0.5 eV off for Schottky and Frenkel pairs, nearly all in halides, and a like calculation of neutral oxygen vacancies was 0.8 eV off."}, "notes": ["Charges from +1 to −1 were calculated, in a supercell of 96 atoms whose images lie 9.8 Å apart. There, at one mean-value k-point, away from Γ, VASP relaxed eleven defect structures with PBEsol, and then, with r²SCAN, the best at each charge that the defect held. A relaxation stops, often at its first step in the second functional, once it is predicted to gain under 4 meV more in the first or 8 meV in the second, and that gain is counted. One that runs out of steps may have up to 50 meV left. The size correction (after Kumagai and Oba) uses a static permittivity of 8.0 to 9.1 by axis.", "Only its likeliest places were calculated, so a lower one may have been missed. Only the nearest neighbours are listed, so longer bonds may be left out. HSE06 often makes so wide a gap too narrow, by a few tenths of an eV or, in the widest, by over 2 eV, so levels may lie further from one edge or both than is given, and one just inside the true gap may be missed. The edges' error also passes into the formation energies of charged states, and of those with a shallow or localised carrier.", "The remaining notes are on the crystal's structure and ground state.", "The gap in r²SCAN is typically 20 to 30% too narrow, by our tests."], "structure": {"cell": {"a": 5.641, "b": 7.262, "c": 8.03, "alpha": 73.91, "beta": 89.86, "gamma": 78.86}, "sites": [["Al", "2i", 0.0446, 0.3177, 0.2971], ["Al", "2i", 0.1409, 0.9025, 0.3898], ["Al", "2i", 0.3392, 0.1078, 0.0885], ["Al", "2i", 0.4484, 0.7083, 0.6974], ["Ge", "2i", 0.2059, 0.7015, 0.066], ["Ge", "2i", 0.309, 0.2944, 0.6679], ["O", "2i", 0.048, 0.2918, 0.0597], ["O", "2i", 0.0583, 0.2833, 0.5475], ["O", "2i", 0.1367, 0.8826, 0.631], ["O", "2i", 0.1639, 0.8989, 0.159], ["O", "2i", 0.2519, 0.5117, 0.7326], ["O", "2i", 0.258, 0.4882, 0.2438], ["O", "2i", 0.3215, 0.1185, 0.3183], ["O", "2i", 0.3732, 0.1029, 0.8625], ["O", "2i", 0.4425, 0.7256, 0.4607], ["O", "2i", 0.4465, 0.7171, 0.9284]], "relaxed_in": "r²SCAN", "starting_structure": "a guess, made by putting other elements into another crystal's structure, and relaxing or resizing it with learned potentials"}, "values": {"host_band_gap_eV": 6.04, "stable_charges": [1, -1], "transition_levels": [{"charges": "+1/-1", "above_valence_band_eV": 4.47, "below_conduction_band_eV": 1.56}], "formation_energy_with_fermi_level_at_valence_band_top_eV": {"+1": -2.13, "-1": 6.82}, "formation_energy_with_fermi_level_in_mid_gap_eV": 0.89, "growth_for_these_energies": {"favours_the_defect": "most", "chemical_potentials_from_elements_at_0_K_eV": {"H": -0.71}, "in_equilibrium_with": ["H₂ gas at 1000 K and 1 bar"]}}, "ground_state": {"method": "r²SCAN", "program": "our DFT code", "energy_above_hull_meV_per_atom": 0, "magnetic_order": "none"}, "notes_on_the_results": {"notes": ["Aligned by the mean electrostatic potential, HSE06's valence-band top lies 0.91 eV below r²SCAN's, and its conduction-band bottom 0.26 eV above r²SCAN's, whose gap is 4.87 eV with the supercell's settings. Unless it is said below, a deep level stays put while those edges move, so its depth changes by that edge's shift.", "The level (+1/−1) takes more than one electron at once (negative U), and there the charge 0 lies 0.31 eV higher with its electron self-trapped (and its self-interaction taken out).", "At a charge of +1, it has 1 O at 1.00 Å. At a charge of −1, it has 2 Ge at 1.64 Å.", "The following capture's numbers are only for information, and aren't settled, since one of its two states is never stable. At a charge of 0 the defect can capture a hole from the valence-band top, which frees 4.78 eV. The atoms then move, by 2.9 amu^½ Å in mass-weighted distance, and give 1.96 eV to phonons, so the emission peaks at 2.82 eV. Of that relaxation, 0.35 eV is the correction for the cell's size, mostly for the ions' polarisation beyond it. The motion and its forces are only those within the cell. By the forces that set off that motion, the phonons' mean energy is 85 meV, and so the Huang–Rhys factor is 23. That makes the band 0.96 eV wide at half its height in the cold, and 1.00 eV at 300 K. The two states' parabolas cross 1.0 eV up, which is the classical barrier to capture without light. Any error in HSE06's gap passes into these energies. This capture is at the level (+1/0), 4.78 eV above the valence-band top and 1.26 eV below the conduction-band bottom. That isn't among the levels above, since the state at a charge of 0 misses being stable by 0.31 eV where it comes nearest. In that state the electron traps itself. 38% of its orbital is on one Ge, with 52% in all on four O nearby. The Ge's 4 bonds to O, of 1.76 to 1.79 Å, lengthen by between 0.06 and 0.35 Å. A bond breaks between one H and one O, which part from 1.00 to 1.77 Å. A bond forms between one H and one O, which close from 1.89 to 0.97 Å.", "With the Fermi level at the valence-band top, the formation energy is 2.65 eV at a charge of 0. By these runs that charge is never stable.", "H₂ is taken as no richer than at 1000 K and 1 bar, and all else is at 0 K. Steam and hydrogen's other gaseous compounds are counted only as solids at 0 K, so in a crystal that hydrogen reduces easily the true formation energy is higher. With the Fermi level less than 2.13 eV above the valence-band top its energy is below zero, so it would form until it had pushed the Fermi level back."]}, "run_times": {"this_property": ["Our DFT code, r²SCAN single point (32 atoms, 36 k-points): 13 s on 16 vCPUs (Intel Xeon).", "Our DFT code, HSE06 single point with band energies (32 atoms, 18 k-points, bands at 1 k-point): 76 s on 16 vCPUs (Intel Xeon).", "Our DFT code, r²SCAN single point with band energies (32 atoms, 60 k-points, bands at 4 k-points): 10 s on 16 vCPUs (Intel Xeon).", "Our DFT code, r²SCAN DFPT Γ-point phonons, permittivity and Born charges with their ground state (32 atoms, 36 k-points, further k-points of its own for the field's response): 1.8 min on 16 vCPUs (AMD EPYC).", "pydefect, finite-size charge corrections, 16 runs: 2 to 3 s each on 4 vCPUs (Intel Xeon), summing to 33 s.", "Its runs, timed or not, include those on the perfect crystal, and any on an element, but not those behind its hull of competing phases."]}}